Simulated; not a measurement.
{"material": "amorphous Hf₀.₈Sc₀.₂O₁.₉ on InGaSb₂", "family": "amorphous insulators on silicon, germanium and other cubic channels", "design": {"channel": "InGaSb2", "host": "Hf", "guest": "Sc", "share": 0.2, "nitrogen": 0}, "what": "one periodic stack of amorphous Hf₀.₈Sc₀.₂O₁.₉ and InGaSb₂(001), with two interfaces", "formula": "Ga24Hf48In24Sc12O126Sb40", "method": "A stack is periodic, with two abrupt interfaces on InGaSb₂(001), and has no native oxide, interlayer, hydrogen or fixed charge. Both of the channel's faces end in Ga and In. The insulator has just enough extra anions to take the electrons of the faces' cut bonds. The channel is an unstrained, ordered cell of eight atoms, and not a random alloy. The insulator was melted and quenched between the faces by the learned potential PET-MAD, with every mass set to 25 u, under restraints that keep the channel whole, its back bonds free of anions, the anions apart and the film unpolarised. Then r²SCAN relaxed it for up to about eight steps at one k-point, with the channel's inner planes held, and lined up the two sides by the potentials at their atoms. The insulator's edges are medians over 6 cells of the glass alone, which PET-MAD quenched and r²SCAN relaxed. They are from PBE0 with 1/ε∞ of exact exchange, in one snapshot of PET-MAD's zero-point and 300 K vibrations. The channel's edges are HSE06's at r²SCAN's lattice, with the valence edge raised as spin–orbit coupling raises r²SCAN's. The code is our DFT code, but for the channel's lattice and spin–orbit shift and the glass's ε∞, which are VASP's.", "check_against_measurements": {"summary": "This method failed its check, against internal photoemission from one group on 12 channels and photoemission from seven groups on silicon. Between channels, a change in the insulator's conduction edge over the channel's valence edge was 0.68 eV off (root mean square), where 0.5 was allowed and predicting no change gives 0.70. A change of insulator was 0.69 eV off for electrons, against 0.64, and 0.87 for holes, against 0.92. Without silica, both were about twice as far off as predicting no change. Against internal photoemission, the conduction edges of insulators other than silica lay 0.5 eV too low on silicon, on average, and 0.5 eV too high on germanium. Barriers for holes were 0.7 eV too high on average, and Al₂O₃'s and HfO₂'s on silicon 0.9 to 2.3 eV too high. Nine of the alloy channels weren't compared, SiGe among them. The channel's gap, which the barrier for electrons subtracts, is unchecked, as are the density, the permittivity and the bonds.", "properties": {}}, "caveats": ["The potential feels no long-range field, and it sets where the ions near the interface end up, and so the interface's dipole. Melting eight pairs again in r²SCAN moved their mean barriers by up to 0.7 eV, and the standard errors leave that out.", "A stack has a gap if r²SCAN gives it over 0.3 eV at its one k-point. The others are averaged in, and the mean is unsound if they are the majority.", "By our own rule, a cell is partly crystallised if its cations' strongest Bragg peak is over half a perfect crystal's. Glassy ones have 0.15 to 0.4 of it, and some lie between.", "The hybrid's gaps of these glasses can miss those of real films by about 2 eV either way. Silica's is 9.9 eV against a measured 8.9 (Afanas'ev and Stesmans, 2000)."], "caution": "Some of these results are doubtful; see the notes after them.", "this_stack": {"electron_barrier_ev": 2.747, "hole_barrier_ev": 3.364, "r2scan_gap_at_one_k_point_ev": 0.932}, "mean_of_all_stacks": {"electron_barrier_ev": 2.948, "hole_barrier_ev": 3.164, "percent_with_a_gap": 100.0}, "partly_crystallised": false, "strongest_bragg_peak_of_the_cations": 0.158, "mean_atom_of_the_channel_faces": {"bonds_to_insulator_anions": 2.312, "bonds_to_insulator_cations": 0.125, "bonds_along_the_face": 0.0, "share_with_under_four_bonds": 0.125}, "largest_force_left_ev_angstrom": 0.098, "quench_ps": 13.8, "structure_from_learned_potential": {"lattice_angstrom": [[12.697, 0.0, 0.0], [0.0, 12.697, 0.0], [0.0, 0.0, 33.405]], "sites_fractional": [["Ga", 0.0167, 0.0104, 0.4893], ["In", 0.234, 0.2385, 0.4753], ["Ga", 0.0374, 0.5173, 0.4778], ["In", 0.2393, 0.7095, 0.4952], ["Ga", 0.5011, 0.0025, 0.4598], ["In", 0.7743, 0.2818, 0.4568], ["Ga", 0.4675, 0.4447, 0.4722], ["In", 0.7978, 0.7487, 0.4888], ["Sb", 0.1093, 0.3688, 0.4276], ["Sb", 0.3723, 0.1268, 0.4211], ["Sb", 0.1228, 0.8676, 0.4391], ["Sb", 0.3805, 0.6188, 0.435], ["Sb", 0.6033, 0.3703, 0.4197], ["Sb", 0.8924, 0.1114, 0.4315], ["Sb", 0.6335, 0.8576, 0.4335], ["Sb", 0.906, 0.6325, 0.4284], ["Ga", 0.9961, 0.2442, 0.3804], ["In", 0.2388, 0.9875, 0.3812], ["Ga", 0.0105, 0.7633, 0.3816], ["In", 0.2492, 0.5002, 0.3827], ["Ga", 0.4926, 0.2426, 0.3756], ["In", 0.7485, 0.9961, 0.3822], ["Ga", 0.4993, 0.743, 0.3838], ["In", 0.7558, 0.508, 0.382], ["Sb", 0.1164, 0.125, 0.3326], ["Sb", 0.3836, 0.375, 0.3326], ["Sb", 0.1164, 0.625, 0.3326], ["Sb", 0.3836, 0.875, 0.3326], ["Sb", 0.6164, 0.125, 0.3326], ["Sb", 0.8836, 0.375, 0.3326], ["Sb", 0.6164, 0.625, 0.3326], ["Sb", 0.8836, 0.875, 0.3326], ["Ga", 0.0, 0.0, 0.2851], ["In", 0.25, 0.25, 0.2851], ["Ga", 0.0, 0.5, 0.2851], ["In", 0.25, 0.75, 0.2851], ["Ga", 0.5, 0.0, 0.2851], ["In", 0.75, 0.25, 0.2851], ["Ga", 0.5, 0.5, 0.2851], ["In", 0.75, 0.75, 0.2851], ["Sb", 0.1164, 0.375, 0.2376], ["Sb", 0.3836, 0.125, 0.2376], ["Sb", 0.1164, 0.875, 0.2376], ["Sb", 0.3836, 0.625, 0.2376], ["Sb", 0.6164, 0.375, 0.2376], ["Sb", 0.8836, 0.125, 0.2376], ["Sb", 0.6164, 0.875, 0.2376], ["Sb", 0.8836, 0.625, 0.2376], ["Ga", 0.0, 0.25, 0.19], ["In", 0.25, 0.0, 0.19], ["Ga", 0.0, 0.75, 0.19], ["In", 0.25, 0.5, 0.19], ["Ga", 0.5, 0.25, 0.19], ["In", 0.75, 0.0, 0.19], ["Ga", 0.5, 0.75, 0.19], ["In", 0.75, 0.5, 0.19], ["Sb", 0.1164, 0.125, 0.1425], ["Sb", 0.3836, 0.375, 0.1425], ["Sb", 0.1164, 0.625, 0.1425], ["Sb", 0.3836, 0.875, 0.1425], ["Sb", 0.6164, 0.125, 0.1425], ["Sb", 0.8836, 0.375, 0.1425], ["Sb", 0.6164, 0.625, 0.1425], ["Sb", 0.8836, 0.875, 0.1425], ["Ga", 0.0053, 0.9968, 0.0936], ["In", 0.2542, 0.2487, 0.0945], ["Ga", 0.999, 0.5026, 0.0947], ["In", 0.2418, 0.7597, 0.0927], ["Ga", 0.5056, 0.002, 0.0944], ["In", 0.7519, 0.2494, 0.0923], ["Ga", 0.5055, 0.4958, 0.0978], ["In", 0.7443, 0.7572, 0.0921], ["Sb", 0.1271, 0.3824, 0.0485], ["Sb", 0.3976, 0.1404, 0.044], ["Sb", 0.1277, 0.8934, 0.0403], ["Sb", 0.3907, 0.6236, 0.0543], ["Sb", 0.6236, 0.3901, 0.0468], ["Sb", 0.8908, 0.1202, 0.0455], ["Sb", 0.6096, 0.8841, 0.0445], ["Sb", 0.8868, 0.6295, 0.047], ["Ga", 0.0492, 0.2171, 0.0087], ["In", 0.2764, 0.0326, 0.9873], ["Ga", 0.9772, 0.7841, 0.0012], ["In", 0.2797, 0.4934, 0.0015], ["Ga", 0.4832, 0.2966, 0.9976], ["In", 0.7545, 0.0003, 0.9932], ["Ga", 0.5067, 0.7092, 0.9976], ["In", 0.7639, 0.5036, 0.9934], ["Hf", 0.9306, 0.7567, 0.7488], ["O", 0.7155, 0.857, 0.5699], ["O", 0.5031, 0.2521, 0.5768], ["O", 0.1991, 0.323, 0.5387], ["O", 0.4104, 0.7862, 0.9662], ["O", 0.844, 0.0442, 0.8558], ["O", 0.9357, 0.7859, 0.6879], ["O", 0.8554, 0.9868, 0.6272], ["Sc", 0.9557, 0.389, 0.9292], ["Hf", 0.1093, 0.1756, 0.9203], ["Sc", 0.5803, 0.9252, 0.6001], ["O", 0.5484, 0.4324, 0.6928], ["O", 0.2274, 0.8491, 0.8051], ["O", 0.0335, 0.2996, 0.887], ["O", 0.8521, 0.8413, 0.8963], ["O", 0.0445, 0.7373, 0.9567], ["O", 0.2828, 0.2011, 0.5976], ["O", 0.089, 0.9409, 0.8501], ["O", 0.732, 0.7589, 0.7011], ["O", 0.8991, 0.269, 0.8137], ["O", 0.8505, 0.847, 0.9825], ["O", 0.547, 0.6616, 0.7089], ["Hf", 0.584, 0.4839, 0.8157], ["Hf", 0.5762, 0.9402, 0.788], ["O", 0.6393, 0.0785, 0.5991], ["O", 0.6119, 0.7675, 0.9648], ["O", 0.3142, 0.4295, 0.712], ["O", 0.119, 0.5269, 0.5869], ["O", 0.6013, 0.4628, 0.6099], ["O", 0.4841, 0.0258, 0.5106], ["O", 0.5563, 0.0986, 0.786], ["Hf", 0.7702, 0.3221, 0.8414], ["O", 0.0839, 0.4518, 0.7143], ["O", 0.4844, 0.862, 0.5615], ["O", 0.814, 0.5617, 0.5924], ["Hf", 0.9769, 0.5119, 0.7513], ["O", 0.6611, 0.4594, 0.9404], ["O", 0.629, 0.3241, 0.8133], ["O", 0.448, 0.8543, 0.8033], ["Hf", 0.0688, 0.2998, 0.8284], ["Hf", 0.9802, 0.2561, 0.6405], ["O", 0.4359, 0.4358, 0.8155], ["Hf", 0.8118, 0.8969, 0.6794], ["O", 0.3045, 0.1432, 0.5241], ["O", 0.6095, 0.1567, 0.6695], ["Hf", 0.396, 0.0884, 0.8916], ["O", 0.3778, 0.5279, 0.8932], ["Hf", 0.2286, 0.4826, 0.5497], ["O", 0.7772, 0.0498, 0.6958], ["Hf", 0.3684, 0.2749, 0.5498], ["Hf", 0.0036, 0.5739, 0.8484], ["Sc", 0.699, 0.0613, 0.8954], ["Sc", 0.0798, 0.7279, 0.6686], ["O", 0.7086, 0.912, 0.8181], ["O", 0.8253, 0.7743, 0.6256], ["Sc", 0.2098, 0.8738, 0.7432], ["O", 0.5624, 0.631, 0.7924], ["Hf", 0.7, 0.3916, 0.7185], ["Hf", 0.1735, 0.8409, 0.5768], ["O", 0.5946, 0.9761, 0.7281], ["O", 0.1742, 0.5455, 0.4973], ["O", 0.1348, 0.1541, 0.8461], ["O", 0.0107, 0.5318, 0.9119], ["O", 0.8324, 0.3595, 0.9714], ["O", 0.149, 0.1002, 0.6705], ["O", 0.2532, 0.7428, 0.8928], ["Hf", 0.7466, 0.1074, 0.6406], ["O", 0.4072, 0.9968, 0.9467], ["Hf", 0.4979, 0.4567, 0.9275], ["O", 0.8762, 0.741, 0.5487], ["O", 0.0654, 0.6505, 0.7242], ["O", 0.1914, 0.6066, 0.6625], ["O", 0.7708, 0.3738, 0.558], ["O", 0.9624, 0.5378, 0.526], ["Hf", 0.6512, 0.1309, 0.7306], ["O", 0.4563, 0.7926, 0.8904], ["O", 0.1637, 0.5576, 0.8619], ["O", 0.0828, 0.2614, 0.7688], ["O", 0.4348, 0.2026, 0.8568], ["O", 0.1279, 0.3302, 0.6448], ["Sc", 0.4084, 0.7381, 0.5781], ["O", 0.9796, 0.6175, 0.6399], ["O", 0.9365, 0.406, 0.6305], ["Hf", 0.4358, 0.327, 0.7114], ["O", 0.8138, 0.2472, 0.6298], ["O", 0.6883, 0.714, 0.885], ["O", 0.5532, 0.2936, 0.947], ["O", 0.7646, 0.2478, 0.7153], ["O", 0.1169, 0.724, 0.5412], ["Hf", 0.2366, 0.2203, 0.6552], ["O", 0.402, 0.232, 0.665], ["Hf", 0.8285, 0.6481, 0.6623], ["Hf", 0.892, 0.2316, 0.7522], ["O", 0.2257, 0.2381, 0.7162], ["Sc", 0.0792, 0.4871, 0.6437], ["Sc", 0.0752, 0.7992, 0.8188], ["O", 0.2767, 0.7789, 0.6143], ["O", 0.7908, 0.6196, 0.9458], ["O", 0.9776, 0.2076, 0.6992], ["Hf", 0.6853, 0.6585, 0.7496], ["Hf", 0.3696, 0.6707, 0.9255], ["Sc", 0.3784, 0.9795, 0.5483], ["O", 0.063, 0.8446, 0.7587], ["Hf", 0.7149, 0.2915, 0.9374], ["O", 0.7483, 0.4848, 0.6719], ["O", 0.0385, 0.177, 0.5955], ["O", 0.008, 0.4516, 0.8088], ["O", 0.7337, 0.1334, 0.9502], ["Hf", 0.791, 0.7711, 0.8436], ["O", 0.227, 0.5119, 0.7778], ["O", 0.5443, 0.0133, 0.8894], ["Sc", 0.0011, 0.6479, 0.572], ["O", 0.0479, 0.7232, 0.8695], ["Hf", 0.5037, 0.1562, 0.6216], ["O", 0.4208, 0.6147, 0.638], ["O", 0.7434, 0.4777, 0.8354], ["O", 0.5794, 0.5124, 0.8759], ["Hf", 0.7318, 0.5511, 0.892], ["O", 0.4386, 0.0271, 0.6035], ["Hf", 0.8098, 0.4952, 0.5257], ["O", 0.7918, 0.7193, 0.7863], ["Hf", 0.1084, 0.1365, 0.7278], ["Hf", 0.1203, 0.6545, 0.9182], ["Hf", 0.3457, 0.7437, 0.67], ["O", 0.6837, 0.9316, 0.9349], ["O", 0.4877, 0.5905, 0.9574], ["O", 0.1421, 0.1283, 0.9811], ["O", 0.8584, 0.6111, 0.7254], ["O", 0.3286, 0.6636, 0.7274], ["O", 0.5458, 0.4672, 0.5174], ["O", 0.3739, 0.3465, 0.4936], ["O", 0.4131, 0.8348, 0.7191], ["O", 0.0309, 0.8139, 0.6045], ["O", 0.2986, 0.8284, 0.5358], ["O", 0.8307, 0.4227, 0.4749], ["O", 0.8485, 0.9, 0.7432], ["O", 0.721, 0.6268, 0.5216], ["O", 0.3785, 0.2758, 0.7645], ["O", 0.5957, 0.7978, 0.7574], ["O", 0.2055, 0.8194, 0.6879], ["O", 0.3552, 0.6688, 0.8167], ["Hf", 0.159, 0.1456, 0.5593], ["Hf", 0.1957, 0.0261, 0.8233], ["Hf", 0.5577, 0.5633, 0.6575], ["O", 0.6632, 0.9136, 0.6546], ["Hf", 0.8864, 0.8815, 0.5808], ["O", 0.0131, 0.0553, 0.918], ["O", 0.9962, 0.6567, 0.7948], ["Hf", 0.8554, 0.9981, 0.7905], ["O", 0.6739, 0.6572, 0.6381], ["O", 0.7039, 0.2214, 0.8816], ["Sc", 0.2339, 0.3462, 0.762], ["O", 0.9732, 0.0849, 0.7662], ["O", 0.244, 0.604, 0.9546], ["O", 0.2161, 0.3589, 0.8255], ["O", 0.9202, 0.8644, 0.8217], ["O", 0.4771, 0.8174, 0.6453], ["O", 0.3246, 0.9842, 0.8546], ["O", 0.5755, 0.276, 0.738], ["Hf", 0.4462, 0.718, 0.7654], ["Hf", 0.4919, 0.5126, 0.5676], ["O", 0.1974, 0.0301, 0.7618], ["O", 0.5543, 0.6597, 0.5729], ["O", 0.9515, 0.9563, 0.5342], ["O", 0.0395, 0.2837, 0.9596], ["O", 0.6733, 0.4983, 0.7594], ["O", 0.8562, 0.629, 0.8609], ["O", 0.3497, 0.6023, 0.5479], ["Hf", 0.5709, 0.8357, 0.6951], ["Hf", 0.2943, 0.5061, 0.8336], ["Hf", 0.5189, 0.8871, 0.933], ["Hf", 0.3422, 0.8076, 0.8466], ["Hf", 0.7134, 0.6984, 0.5795], ["Hf", 0.7578, 0.7748, 0.9406], ["O", 0.8161, 0.3868, 0.896], ["O", 0.263, 0.1399, 0.9177], ["O", 0.3598, 0.4188, 0.578], ["O", 0.8682, 0.3958, 0.7441], ["O", 0.7695, 0.1251, 0.7745], ["Hf", 0.7753, 0.4127, 0.6145], ["O", 0.0985, 0.1258, 0.5035], ["Sc", 0.4926, 0.2417, 0.8046], ["O", 0.1996, 0.9954, 0.5703], ["Hf", 0.2138, 0.5564, 0.72], ["Hf", 0.9516, 0.9555, 0.8804], ["O", 0.3929, 0.3959, 0.9726]]}, "structure_after_r2scan": {"lattice_angstrom": [[12.697, 0.0, 0.0], [0.0, 12.697, 0.0], [0.0, 0.0, 33.405]], "sites_fractional": [["Ga", 0.0032, 0.0052, 0.4882], ["In", 0.2206, 0.231, 0.4755], ["Ga", 0.021, 0.5146, 0.475], ["In", 0.2234, 0.7066, 0.4915], ["Ga", 0.498, 0.0028, 0.461], ["In", 0.7632, 0.2712, 0.4597], ["Ga", 0.4558, 0.4409, 0.4732], ["In", 0.7802, 0.7415, 0.4874], ["Sb", 0.1014, 0.3643, 0.4274], ["Sb", 0.3691, 0.1275, 0.4222], ["Sb", 0.1148, 0.8645, 0.4385], ["Sb", 0.3749, 0.6163, 0.4356], ["Sb", 0.5951, 0.3629, 0.4218], ["Sb", 0.8865, 0.1103, 0.4306], ["Sb", 0.6263, 0.8564, 0.4339], ["Sb", 0.8957, 0.6327, 0.4274], ["Ga", 0.9921, 0.2414, 0.3794], ["In", 0.2375, 0.9854, 0.3819], ["Ga", 0.0066, 0.7599, 0.3808], ["In", 0.2454, 0.4962, 0.3832], ["Ga", 0.4891, 0.2393, 0.3749], ["In", 0.7444, 0.9926, 0.3822], ["Ga", 0.4945, 0.7391, 0.3834], ["In", 0.7483, 0.5006, 0.3833], ["Sb", 0.1164, 0.125, 0.3326], ["Sb", 0.3836, 0.375, 0.3326], ["Sb", 0.1164, 0.625, 0.3326], ["Sb", 0.3836, 0.875, 0.3326], ["Sb", 0.6164, 0.125, 0.3326], ["Sb", 0.8836, 0.375, 0.3326], ["Sb", 0.6164, 0.625, 0.3326], ["Sb", 0.8836, 0.875, 0.3326], ["Ga", 0.0, 0.0, 0.2851], ["In", 0.25, 0.25, 0.2851], ["Ga", 0.0, 0.5, 0.2851], ["In", 0.25, 0.75, 0.2851], ["Ga", 0.5, 0.0, 0.2851], ["In", 0.75, 0.25, 0.2851], ["Ga", 0.5, 0.5, 0.2851], ["In", 0.75, 0.75, 0.2851], ["Sb", 0.1164, 0.375, 0.2376], ["Sb", 0.3836, 0.125, 0.2376], ["Sb", 0.1164, 0.875, 0.2376], ["Sb", 0.3836, 0.625, 0.2376], ["Sb", 0.6164, 0.375, 0.2376], ["Sb", 0.8836, 0.125, 0.2376], ["Sb", 0.6164, 0.875, 0.2376], ["Sb", 0.8836, 0.625, 0.2376], ["Ga", 0.0, 0.25, 0.19], ["In", 0.25, 0.0, 0.19], ["Ga", 0.0, 0.75, 0.19], ["In", 0.25, 0.5, 0.19], ["Ga", 0.5, 0.25, 0.19], ["In", 0.75, 0.0, 0.19], ["Ga", 0.5, 0.75, 0.19], ["In", 0.75, 0.5, 0.19], ["Sb", 0.1164, 0.125, 0.1425], ["Sb", 0.3836, 0.375, 0.1425], ["Sb", 0.1164, 0.625, 0.1425], ["Sb", 0.3836, 0.875, 0.1425], ["Sb", 0.6164, 0.125, 0.1425], ["Sb", 0.8836, 0.375, 0.1425], ["Sb", 0.6164, 0.625, 0.1425], ["Sb", 0.8836, 0.875, 0.1425], ["Ga", 0.0049, 0.9975, 0.0927], ["In", 0.2538, 0.249, 0.0943], ["Ga", 0.9983, 0.503, 0.095], ["In", 0.241, 0.7602, 0.0924], ["Ga", 0.5029, 0.0024, 0.0941], ["In", 0.7517, 0.2486, 0.0923], ["Ga", 0.5037, 0.4974, 0.0977], ["In", 0.7469, 0.7542, 0.0924], ["Sb", 0.1227, 0.3806, 0.0482], ["Sb", 0.3935, 0.1371, 0.0427], ["Sb", 0.1281, 0.8939, 0.0387], ["Sb", 0.386, 0.6211, 0.0535], ["Sb", 0.6203, 0.3881, 0.0468], ["Sb", 0.8849, 0.117, 0.0445], ["Sb", 0.6079, 0.8797, 0.045], ["Sb", 0.8873, 0.6272, 0.0458], ["Ga", 0.0426, 0.2167, 0.0087], ["In", 0.2719, 0.037, 0.9835], ["Ga", 0.9752, 0.7837, 0.0007], ["In", 0.2746, 0.4895, 0.0014], ["Ga", 0.4796, 0.2937, 0.9981], ["In", 0.7492, 0.9957, 0.9923], ["Ga", 0.5028, 0.7123, 0.9985], ["In", 0.7613, 0.4984, 0.9938], ["Hf", 0.9173, 0.7424, 0.7476], ["O", 0.6991, 0.8464, 0.5693], ["O", 0.488, 0.2423, 0.5776], ["O", 0.1825, 0.3115, 0.5373], ["O", 0.4066, 0.7832, 0.9653], ["O", 0.8318, 0.0326, 0.8552], ["O", 0.9229, 0.7708, 0.6865], ["O", 0.8413, 0.9767, 0.626], ["Sc", 0.9501, 0.3826, 0.9288], ["Hf", 0.0991, 0.1648, 0.9206], ["Sc", 0.5665, 0.9149, 0.5992], ["O", 0.5343, 0.421, 0.6918], ["O", 0.217, 0.8388, 0.8043], ["O", 0.0182, 0.2854, 0.887], ["O", 0.8461, 0.8312, 0.8952], ["O", 0.0407, 0.738, 0.9554], ["O", 0.2643, 0.1961, 0.5974], ["O", 0.0766, 0.9336, 0.8473], ["O", 0.7184, 0.7493, 0.6999], ["O", 0.8874, 0.2555, 0.8129], ["O", 0.8457, 0.843, 0.9822], ["O", 0.5354, 0.6497, 0.7077], ["Hf", 0.577, 0.474, 0.816], ["Hf", 0.5633, 0.9298, 0.7869], ["O", 0.6248, 0.068, 0.5988], ["O", 0.608, 0.7634, 0.9638], ["O", 0.2983, 0.4149, 0.7067], ["O", 0.1093, 0.5189, 0.5803], ["O", 0.5878, 0.4524, 0.6089], ["O", 0.475, 0.0209, 0.5118], ["O", 0.5424, 0.0889, 0.7847], ["Hf", 0.7626, 0.3156, 0.8412], ["O", 0.0851, 0.4279, 0.7289], ["O", 0.4687, 0.8535, 0.5606], ["O", 0.7985, 0.5517, 0.5911], ["Hf", 0.9636, 0.4983, 0.7537], ["O", 0.6563, 0.4542, 0.9409], ["O", 0.6229, 0.3144, 0.8126], ["O", 0.4356, 0.8445, 0.8017], ["Hf", 0.057, 0.2854, 0.8288], ["Hf", 0.9655, 0.2481, 0.6404], ["O", 0.4318, 0.4181, 0.8184], ["Hf", 0.7995, 0.8853, 0.6781], ["O", 0.2925, 0.1348, 0.524], ["O", 0.5959, 0.1458, 0.6692], ["Hf", 0.3885, 0.0761, 0.8904], ["O", 0.3738, 0.5227, 0.8938], ["Hf", 0.2203, 0.4716, 0.5435], ["O", 0.7646, 0.0378, 0.695], ["Hf", 0.3537, 0.2657, 0.5508], ["Hf", 0.9979, 0.565, 0.8489], ["Sc", 0.6907, 0.0562, 0.8943], ["Sc", 0.0668, 0.7111, 0.6685], ["O", 0.6978, 0.9002, 0.8158], ["O", 0.8131, 0.7635, 0.6241], ["Sc", 0.202, 0.8608, 0.7421], ["O", 0.55, 0.6181, 0.7909], ["Hf", 0.6849, 0.3801, 0.7176], ["Hf", 0.16, 0.8338, 0.5753], ["O", 0.5809, 0.9646, 0.7272], ["O", 0.1598, 0.542, 0.4935], ["O", 0.1301, 0.143, 0.8485], ["O", 0.0073, 0.5254, 0.9117], ["O", 0.8284, 0.3538, 0.9709], ["O", 0.1341, 0.0907, 0.6693], ["O", 0.246, 0.7365, 0.8929], ["Hf", 0.7326, 0.0964, 0.6403], ["O", 0.4099, 0.9924, 0.9462], ["Hf", 0.4932, 0.4539, 0.9286], ["O", 0.8611, 0.7345, 0.5463], ["O", 0.0511, 0.6281, 0.7221], ["O", 0.1749, 0.5867, 0.6609], ["O", 0.7596, 0.3633, 0.5564], ["O", 0.9472, 0.5332, 0.5238], ["Hf", 0.6362, 0.1201, 0.7304], ["O", 0.4487, 0.7843, 0.889], ["O", 0.1587, 0.5513, 0.8604], ["O", 0.0727, 0.2395, 0.7708], ["O", 0.4205, 0.1902, 0.855], ["O", 0.1119, 0.3234, 0.6464], ["Sc", 0.3928, 0.7282, 0.5752], ["O", 0.9683, 0.6069, 0.6363], ["O", 0.9235, 0.3967, 0.6279], ["Hf", 0.4207, 0.3161, 0.7105], ["O", 0.7996, 0.2374, 0.6297], ["O", 0.6811, 0.706, 0.8848], ["O", 0.5479, 0.2883, 0.9474], ["O", 0.7502, 0.2363, 0.7149], ["O", 0.102, 0.7201, 0.5381], ["Hf", 0.2219, 0.212, 0.6559], ["O", 0.3875, 0.2168, 0.6652], ["Hf", 0.817, 0.6364, 0.6603], ["Hf", 0.877, 0.2182, 0.7516], ["O", 0.2116, 0.2236, 0.7166], ["Sc", 0.0695, 0.4784, 0.6349], ["Sc", 0.0649, 0.7893, 0.8169], ["O", 0.2626, 0.7674, 0.6125], ["O", 0.7868, 0.6139, 0.9458], ["O", 0.9647, 0.199, 0.6992], ["Hf", 0.6736, 0.6477, 0.7483], ["Hf", 0.3646, 0.6652, 0.9255], ["Sc", 0.3642, 0.9729, 0.5475], ["O", 0.0549, 0.8242, 0.7562], ["Hf", 0.7089, 0.2861, 0.9374], ["O", 0.7347, 0.4723, 0.6707], ["O", 0.023, 0.1705, 0.595], ["O", 0.9943, 0.439, 0.811], ["O", 0.7261, 0.1282, 0.95], ["Hf", 0.7821, 0.7607, 0.843], ["O", 0.2397, 0.5013, 0.7766], ["O", 0.5372, 0.0034, 0.8861], ["Sc", 0.9886, 0.6432, 0.5681], ["O", 0.0415, 0.7155, 0.8682], ["Hf", 0.4899, 0.1444, 0.6218], ["O", 0.4076, 0.6035, 0.6374], ["O", 0.7357, 0.4713, 0.8346], ["O", 0.5741, 0.5046, 0.8761], ["Hf", 0.7259, 0.5439, 0.892], ["O", 0.4222, 0.0176, 0.6033], ["Hf", 0.7955, 0.4872, 0.5245], ["O", 0.7791, 0.7069, 0.7858], ["Hf", 0.0938, 0.1224, 0.7272], ["Hf", 0.115, 0.6509, 0.918], ["Hf", 0.3339, 0.7326, 0.6683], ["O", 0.6792, 0.927, 0.9334], ["O", 0.4822, 0.5872, 0.9581], ["O", 0.1273, 0.1197, 0.9814], ["O", 0.8446, 0.6003, 0.7239], ["O", 0.3159, 0.6518, 0.7255], ["O", 0.5377, 0.4565, 0.5182], ["O", 0.3537, 0.352, 0.4961], ["O", 0.3991, 0.8229, 0.7182], ["O", 0.016, 0.8063, 0.6014], ["O", 0.2842, 0.8206, 0.5342], ["O", 0.819, 0.4164, 0.4737], ["O", 0.8388, 0.8865, 0.7416], ["O", 0.7064, 0.6189, 0.5203], ["O", 0.3648, 0.2723, 0.7639], ["O", 0.5824, 0.7864, 0.7565], ["O", 0.1921, 0.8035, 0.6868], ["O", 0.3468, 0.6589, 0.8165], ["Hf", 0.1431, 0.1389, 0.5588], ["Hf", 0.1862, 0.0163, 0.8222], ["Hf", 0.5448, 0.5524, 0.6568], ["O", 0.6501, 0.9034, 0.6537], ["Hf", 0.8729, 0.8729, 0.5793], ["O", 0.9996, 0.0475, 0.9175], ["O", 0.9845, 0.6435, 0.794], ["Hf", 0.8411, 0.9842, 0.7891], ["O", 0.6609, 0.6465, 0.6374], ["O", 0.6965, 0.2165, 0.8818], ["Sc", 0.2136, 0.3368, 0.7611], ["O", 0.9588, 0.0703, 0.7646], ["O", 0.2374, 0.5993, 0.9545], ["O", 0.2005, 0.3512, 0.8249], ["O", 0.9099, 0.8531, 0.8198], ["O", 0.464, 0.8076, 0.6444], ["O", 0.313, 0.973, 0.8543], ["O", 0.5615, 0.2658, 0.7377], ["Hf", 0.4336, 0.7054, 0.7646], ["Hf", 0.4778, 0.502, 0.5673], ["O", 0.1844, 0.0163, 0.7607], ["O", 0.5397, 0.6499, 0.5724], ["O", 0.9367, 0.9507, 0.5329], ["O", 0.0398, 0.2814, 0.959], ["O", 0.6625, 0.4875, 0.7583], ["O", 0.8499, 0.6205, 0.8608], ["O", 0.3389, 0.591, 0.545], ["Hf", 0.5583, 0.825, 0.6941], ["Hf", 0.2885, 0.4942, 0.8333], ["Hf", 0.5152, 0.8797, 0.9309], ["Hf", 0.3332, 0.7975, 0.8459], ["Hf", 0.6983, 0.6881, 0.5785], ["Hf", 0.7547, 0.7686, 0.9404], ["O", 0.81, 0.3822, 0.8953], ["O", 0.2547, 0.1195, 0.9209], ["O", 0.3442, 0.4104, 0.5778], ["O", 0.8566, 0.3829, 0.7441], ["O", 0.7559, 0.1108, 0.7732], ["Hf", 0.7618, 0.4016, 0.6127], ["O", 0.0866, 0.1192, 0.5025], ["Sc", 0.4806, 0.2381, 0.8036], ["O", 0.1851, 0.988, 0.5691], ["Hf", 0.2025, 0.5413, 0.719], ["Hf", 0.9423, 0.9472, 0.8791], ["O", 0.3877, 0.3917, 0.9733]]}, "definitions": "The barrier for holes is the channel's valence edge less the insulator's, and that for electrons is the insulator's conduction edge less the channel's. By our own rule, the glass's valence edge passes over one filled level for every 20 anions, which in oxides usually puts it 0.2 to 0.7 eV under the highest, and with nitrogen can put it further. Its conduction edge passes over up to as many empty levels that are spread over fewer than ten atoms.", "notes_on_the_results": {"caveats": ["The channel has next to no gap in this calculation, and any that the real one has would lower the barrier for electrons."]}, "run_times": ["r²SCAN and HSE06 on the channel's crystal in our DFT code (8 atoms): 296 s on 16 vCPUs (Intel Xeon).", "melt, quench and vibrations of the glass with PET-MAD, 6 runs (87 atoms): 2,039 to 2,196 s each on 4 vCPUs (AMD EPYC).", "r²SCAN relaxation of the glass in our DFT code, 6 runs (87 atoms): 123 to 295 s each on 16 vCPUs (AMD EPYC, Intel Xeon).", "levels of the glass in our DFT code, once with HSE06 and twice with dielectric-dependent PBE0, 6 runs (87 atoms): 292 to 955 s each on 16 vCPUs (AMD EPYC, Intel Xeon).", "melt and quench of the insulator on the channel with PET-MAD, 10 runs (274 atoms): 1,063 to 1,516 s each on 16 vCPUs (AMD EPYC, Intel Xeon).", "r²SCAN relaxation of the stack in our DFT code, 10 runs (274 atoms): 603 to 1,373 s each on 16 vCPUs (AMD EPYC, Intel Xeon)."]}